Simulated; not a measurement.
{"formula": "Cd4ZnTe5", "space_group": "R3m", "property": "piezoelectric response", "method": {"name": "r²SCAN+rVV10, from the Berry phases and stresses of strained cells, the Born charges and the vibrations at Γ, at 0 K, with the response to a field in r²SCAN", "program": "dft", "known_error": "In our tests of r²SCAN on three crystals like wurtzite, d₃₃ was 2 to 20% from the measured one, and a soft crystal's coefficients, or those whose electrons' and atoms' parts largely cancel, can be much further off."}, "notes": ["The coefficients are the independent ones of one domain, in Voigt's notation, with x along a and y in the plane of a and b. e is for a held strain, and d for a free crystal.", "The values leave out spin–orbit coupling.", "The remaining notes are on the crystal's structure and ground state.", "Without spin–orbit coupling, a narrow gap in r²SCAN+rVV10 of a compound of Sb, Te, Hg or Tl can be too wide as well as too narrow.", "With spin–orbit coupling a gap in r²SCAN+rVV10 is usually too narrow, so it needn't be nearer the real one than the gap without."], "caution": "Some of these results are doubtful; see the notes after them.", "values": {"largest_longitudinal_e_C_per_m2": 0.07, "largest_longitudinal_d_pC_per_N": 1.7, "largest_shear_d_pC_per_N": 3.0, "size_of_hydrostatic_d_pC_per_N": 0.2, "largest_longitudinal_g_mV_m_per_N": 18.7, "largest_thickness_coupling_k2_percent": 0.1, "largest_shear_thickness_coupling_k2_percent": 0.2, "largest_clamped_film_e31f_C_per_m2": 0.07, "largest_harvesting_figure_GPa": 0.1, "e_C_per_m2": {"e15": 0.04, "e22": 0.03, "e31": 0.05, "e33": -0.07}, "d_pC_per_N": {"d15": 2.6, "d22": 0.6, "d31": 1.0, "d33": -1.7}, "elastic_constants_GPa": {"C11": 66.3, "C12": 32.8, "C13": 30.2, "C33": 74.9, "C44": 12.7, "C14": -5.5}}, "structure": {"cell": {"a": 4.543, "c": 55.94}, "sites": [["Cd", "3a", 0, 0, 0], ["Cd", "3a", 0, 0, 0.1969], ["Cd", "3a", 0, 0, 0.4015], ["Cd", "3a", 0, 0, 0.5985], ["Zn", "3a", 0, 0, 0.7997], ["Te", "3a", 0, 0, 0.1465], ["Te", "3a", 0, 0, 0.3512], ["Te", "3a", 0, 0, 0.5482], ["Te", "3a", 0, 0, 0.7526], ["Te", "3a", 0, 0, 0.9497]], "relaxed_in": "r²SCAN+rVV10", "starting_structure": "a calculated one from the Alexandria database"}, "ground_state": {"method": "r²SCAN+rVV10", "program": "dft", "energy_above_hull_meV_per_atom": 14, "magnetic_order": "none"}, "notes_on_the_results": {"notes": ["The longitudinal e is largest in size along c, at −0.07 C/m². Of that, +0.71 comes from the electrons with the atoms held, and −0.78 from the atoms' shifts, to which the vibration at 147 cm⁻¹ (49% Te and 49% Cd, by kinetic energy) gives −0.66.", "A plate's most nearly longitudinal thickness vibration has a coupling k² of up to 0.1%, with the plate's normal along c. Along it, the static permittivity with the cell held is 10.5, and the stiffness against stretching is 75 GPa. A shear thickness vibration's k² is up to 0.2%, with the normal along (x, y, z) = (0.00, 0.56, 0.83). Its motion is along (x, y, z) = (0.00, 0.85, −0.53), with an e of 0.06 C/m² in size and a stiffness at zero field of 21.0 GPa. The static permittivity along that normal is 10.5.", "In a film that its substrate holds in the plane, the transverse coefficient e₃₁,f, which is the charge on its faces for a stretch in the plane, is up to 0.07 C/m² in size, with the film's normal along (x, y, z) = (0.02, 0.00, 1.00). With that normal, e₃₁,f is +0.07 C/m² for any stretch in the plane. Of the +0.07, −0.64 comes from the electrons with the atoms held, and +0.71 from the atoms' shifts, to which the vibration at 147 cm⁻¹ (49% Te and 49% Cd, by kinetic energy) gives +0.62. The harvesting figure e₃₁,f²/ε is up to 0.1 GPa, with the normal along (x, y, z) = (0.02, 0.00, 1.00), where the film's relative permittivity is 10.5.", "In size, the largest longitudinal d is 1.7 pC/N, along c. The largest voltage coefficient g of a plate with electrodes on its faces, which is d over the free crystal's permittivity, both along its normal, is 18.7 mV m/N, along c. The largest shear coefficient of any cut is 3.0 pC/N in size, with the field along (x, y, z) = (0.00, 0.53, 0.85), and the shear in a plane that contains the field. The hydrostatic coefficient, which is the polarisation that an equal pressure on all sides gives, is 0.2 pC/N in size. For a field along the polar axis, in whichever sense gives the larger result, the least of the three principal strain coefficients is −1.0 pC/N.", "No total e here reaches 0.1 C/m², and two programs' values can differ by 0.02 C/m², so e and the figures that follow from it are rough."]}, "run_times": {"this_property": ["r²SCAN+rVV10 finite-difference Γ-point phonons with their ground state (10 atoms, 100 k-points): 1.7 min on 16 vCPUs (AMD EPYC).", "r²SCAN DFPT permittivity and Born charges with their ground state (10 atoms, 100 k-points, 200-point k-mesh for the density and further k-points of its own for the field's response): 7.3 min on 4 vCPUs (Intel Xeon 6975P-C).", "r²SCAN+rVV10 single point with Berry-phase polarisation, 5 runs (10 atoms, 8×8×8 k-mesh): 91 s to 3.5 min each on 16 vCPUs (AMD EPYC), summing to 13 min.", "Together these used 4.5 vCPU-hours."]}}